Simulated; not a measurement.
{"formula": "Y3FeO6", "space_group": "Cmc2_1", "property": "refractive index and optical absorption", "method": {"name": "r²SCAN+U by independent particles, moved to HSE06's gap, without excitons, local fields, phonons or spin–orbit coupling", "program": "dft", "known_error": "We have no test on magnets, and in our tests on 54 other crystals with direct gaps over 1.2 eV, it missed the refractive index measured below the gap by 3% on average."}, "notes": ["In a magnet one shift for all transitions is crude, and those within an ion's own shell, which colour many such crystals, are missing.", "The onsets share the error of HSE06's gap. In our tests on 44 magnetic insulators of 3d metals, HSE06 missed the measured gap, mostly an edge of absorption, by 0.7 eV on average, and was usually too wide.", "Coordinates of k are in the reciprocal axes of the conventional cell.", "The remaining notes are on the crystal's structure and ground state.", "In our tests on oxides, the gap in r²SCAN with a U missed measured ones by 0.5 eV on average, and was about as often too wide as too narrow.", "r²SCAN+U can choose the wrong magnetic order, or give one to a crystal that really has none."], "structure": {"cell": {"a": 8.841, "b": 11.089, "c": 5.436}, "sites": [["Y", "4a", 0, 0.1024, 0], ["Y", "8b", 0.1932, 0.3946, 0.0464], ["Fe", "4a", 0, 0.3077, 0.5762], ["O", "4a", 0, 0.2839, 0.233], ["O", "4a", 0, 0.4611, 0.733], ["O", "8b", 0.1582, 0.236, 0.758], ["O", "8b", 0.1607, 0.0166, 0.2734]], "relaxed_in": "r²SCAN+U (U = 2.5 eV on Fe)", "starting_structure": "a calculated one from the Alexandria database"}, "values": {"refractive_index_at_long_wavelengths": 1.96, "electronic_permittivity": 3.84, "refractive_index_at_589_nm": 2.0, "refractive_index_at_589_nm_by_polarisation": {"along a": 1.98, "along b": 1.98, "along c": 2.03}, "birefringence_at_long_wavelengths": 0.04, "birefringence_at_589_nm": 0.044, "abbe_number": 35, "onset_of_direct_absorption_at_1_per_μm_eV": 4.76, "onset_above_band_gap_eV": 0.43, "onset_of_direct_absorption_at_10_per_μm_eV": 4.98, "direct_absorption_at_589_nm_per_μm": 0, "efficiency_of_an_ideal_solar_cell_0.5_μm_thick_by_direct_absorption_percent": 0.0}, "ground_state": {"method": "r²SCAN+U", "program": "dft", "energy_above_hull_meV_per_atom": 16, "magnetic_order": "ferromagnetic"}, "notes_on_the_results": {"notes": ["Every transition is moved up by 1.12 eV, which makes the least direct gap 4.52 eV, as in HSE06. The band gap in HSE06 is 4.33 eV, and without a phonon or the flip of a spin nothing is absorbed between the two.", "The transition across r²SCAN+U's least direct gap, at a point near k = (0.16, 1, 0), is forbidden or nearly so: its Kane energy 2|p|²/m is under 0.01 eV. The first transition at that point whose mean Kane energy is 1 eV or more lies 2.19 eV higher.", "The polarisations' onsets lie close together: their spread, from where one reaches 1 per μm to where all do, is 0.02 eV.", "Up to 12 eV, the mean ε₂, smoothed, has a peak of 5.4 at 11.2 eV."]}, "run_times": {"this_property": ["HSE06 single point with band energies (20 atoms, 36 k-points, bands at 7 k-points, spin-polarised): 1.9 min on 16 vCPUs (AMD EPYC).", "r²SCAN+U single point with independent-particle optics, 2 runs (20 atoms, 192 k-points, spin-polarised): 70 s (1 k-point for the optics, 72 empty bands) and 15 min (99 empty bands) on 16 vCPUs (AMD EPYC).", "Together these used 4.7 vCPU-hours."]}}